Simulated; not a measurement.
{"material": "A free film of monoclinic (P2₁/c) Hf0.5Zr0.5O2 with (-111) faces, 6 layers of cations thick, at its crystal's own lattice, with 2 × (H2O taken up) on each face of the cell, doped with 1 × (2 Gd for Hf and 1 O vacancy) in the cell", "series": ["A free film of monoclinic (P2₁/c) Hf0.5Zr0.5O2 with (-111) faces, 6 layers of cations thick, at its crystal's own lattice, with both faces ended alike, doped with 1 × (2 Gd for Hf and 1 O vacancy) in the cell. What changes is the ending.", "A free film of a compound in the phase monoclinic (P2₁/c) with (-111) faces, 6 layers of cations thick, at its crystal's own lattice, with 2 × (H2O taken up) on each face of the cell, doped with 1 × (2 Gd for the host's cation and 1 O vacancy) in the cell. What changes is the compound.", "A free film of monoclinic (P2₁/c) Hf0.5Zr0.5O2 with (-111) faces, 6 layers of cations thick, at its crystal's own lattice, with 2 × (H2O taken up) on each face of the cell, doped with 1 × (a dopant's neutral group) in the cell. What changes is the dopant.", "A free film of Hf0.5Zr0.5O2, 6 layers of cations thick, with 4 in each, at its crystal's own lattice, with 2 × (H2O taken up) on each face of the cell, doped with 1 × (2 Gd for Hf and 1 O vacancy) in the cell. What changes is the phase and its face."], "method": "Plane-wave PAW DFT in VASP 6.6.1, with static nuclei and a 600 eV cutoff, on a neutral periodic film of Zr12Hf10Gd2O51H8 with 14 Å of vacuum and a dipole correction. It was cut from the crystal's r²SCAN+rVV10 structure (indexed on a cell of 5.107, 5.209 and 5.268 Å at 90.0°, 99.2° and 90.0°), with a face of 6.726 × 7.295 Å at 63.6°. Hf and Zr fill alternate planes, which cross the film. The 4f shell of Gd is held in the core. Energies are on a 1×2 k-mesh that is shifted off Γ. Levels are on a 2×2 one with Γ, which can miss a band's edge, and so are HSE06's energies, as differences from r²SCAN+rVV10's. One-shot HSE06 is HSE06's energy and levels on r²SCAN+rVV10's orbitals, without self-consistency. There is no vibrational energy, substrate or electrode. The cell has 24 cation sites, 4 in each layer, so the dopants aren't dilute. At each depth the learned potential PET-MAD, with an electrostatic term of ours, searched their sites and surroundings, from the undoped film's r²SCAN+rVV10 structure. The dopants stay in the named layers of cations, or for an anion beside them, and anything that only balances their charge may lie about a layer further. The middle is only 2 layers under a face's, so it isn't the bulk. It is both central layers, which dopants may share, so the sign of the vacuum's step there can depend on which the search took. The faces' water and hydroxyls start as in the undoped film. Their protons may move, and their O may be replaced or taken, but they weren't otherwise searched again. A vacancy is the undoped film's site that ends empty, so one at an adsorbed water's or hydroxyl's place means that this has filled the vacancy in the lattice. A dopant may also take a Zr's place, and that Zr then takes a nearby Hf's in its layer. r²SCAN+rVV10 relaxed the lowest few, with every atom free and steps from PET-MAD, and the other functionals' values are single points on the lowest that keeps the phase, or failing that the lowest. For the solution energy the undoped film takes up 2 cations of bixbyite Gd2O3 and gives off 2 cations of monoclinic HfO2. By our own mark, a doped film keeps its phase if the bonds of the half of its cations that lie furthest from the dopants are, as vectors, within 0.16 Å of the undoped film's on average.", "known_errors": ["r²SCAN+rVV10's segregation energies, against 4 estimated from annealed surfaces (Y in ZrO2 and Al2O3, Ca in MgO and Mg in Al2O3): 143% off on average (our mark is 50%), and 3 are too large in size; 4 of 4 have the right sign. This missed our marks. Their trends across dopants, and the solution energies, are unchecked.", "The crystals' ionisation energies in HSE06, one-shot or self-consistent, against 9 from photoemission on oxides and GaN: 7% off on average (our mark is 10%), and 3 are too large in size; the changes between them are 71% off (mark 50%), and 24 of 27 go the right way. This missed our marks.", "A search with twice the effort, from another seed, found a lower form, by over 0.05 eV a cell, in 3 of 35 of the dopants' depths that keep their phase. The largest gain was 1.05 eV a cell, or 70% of their mean solution energy.", "With hydrogen on the faces, the levels depend on which of several nearly tied arrangements is lowest. In 33 of our first 94 watered films with several forms, those within 0.1 eV of each other differed by over 0.5 eV in the vacuum's step, and by up to 1.9 eV, or 30% of an ionisation energy.", "In PBEsol, Quantum ESPRESSO's energies for each area differ from VASP's by 1.1% on average, in 82 of our bare films.", "On average over the 306 of our bare Hf0.5Zr0.5O2 films that had both, one-shot HSE06 differs from self-consistent HSE06 by 0.2% in the energy for each area, +0.05 eV (+0.6%) in the ionisation energy and +0.13 eV (+2.4%) in the gap.", "A dopant's own empty level may be further off. One-shot gaps are wider than self-consistent ones by 10% in TiO2, 32% in CeO2, and within 5% of them in our other compounds that had both.", "A doped film often has several nearly tied forms, and which is lowest can change the vacuum's step by 1 eV, or as much as its whole size."], "thickness_at_the_crystal's_density_nm": 1.89, "segregation_energy_eV_per_Gd": {"about": "The film's energy with the dopants there, over that with them in its middle.", "in the top layer": {"r²SCAN+rVV10": -0.953, "r²SCAN": -0.934, "PBEsol": -0.867, "LDA": -0.884, "one-shot HSE06": -0.922, "methods_agree_on_the_sign": "yes"}, "in the second layer": {"r²SCAN+rVV10": -0.252, "r²SCAN": -0.253, "PBEsol": -0.257, "LDA": -0.277, "one-shot HSE06": -0.253, "methods_agree_on_the_sign": "yes"}}, "about_the_edges": "Against the vacuum beside each face. The film's own edges are its last filled and first empty levels, wherever in the film they lie.", "the_undoped_film's_own_edges_eV": {"r²SCAN+rVV10": {"top": {"ionisation_energy": 6.58, "electron_affinity": 2.27}, "bottom": {"ionisation_energy": 6.54, "electron_affinity": 2.23}, "gap": 4.31}, "one-shot HSE06": {"top": {"ionisation_energy": 7.31, "electron_affinity": 1.82}, "bottom": {"ionisation_energy": 7.27, "electron_affinity": 1.78}, "gap": 5.49}}, "about_the_sites": "Coordinations are Hoppe's effective ones, with their weighted bond lengths, and charges are Bader's. A vacancy's place is the undoped film's O site that is left over when the others are paired with the doped film's anions. Those often move so that two or more sites share the vacancy, and another of them, a few Å away, could then as well have been given.", "with_the_dopants": {"in the top layer": {"search": "PET-MAD relaxed 1536 starts, of which 0 left the phase, and r²SCAN+rVV10 relaxed 5. Of PET-MAD's starts, 3 came from the forms that like dopants or hosts take. The others ended +0.05, +0.05, +0.11 and +0.12 eV from this one.", "r²SCAN+rVV10_change_in_the_bonds_far_from_them_A": 0.01, "that_change_in_each_layer_from_the_top_A": [0.39, 0.08, 0.03, 0.01, 0.01, 0.0], "solution_energy_eV_per_Gd": {"r²SCAN+rVV10": -0.225, "r²SCAN": -0.181, "PBEsol": -0.199, "LDA": -0.284, "one-shot HSE06": -0.194, "methods_agree_on_the_sign": "yes"}, "change_from_the_undoped_film_in_the_top's_vacuum_over_the_bottom's_eV": {"r²SCAN+rVV10": -1.51, "r²SCAN": -1.52, "PBEsol": -1.47, "LDA": -1.47}, "the_film's_own_edges_eV": {"r²SCAN+rVV10": {"top": {"ionisation_energy": 5.1, "electron_affinity": 0.79}, "bottom": {"ionisation_energy": 6.58, "electron_affinity": 2.26}, "gap": 4.32}, "one-shot HSE06": {"top": {"ionisation_energy": 5.84, "electron_affinity": 0.75}, "bottom": {"ionisation_energy": 7.31, "electron_affinity": 2.23}, "gap": 5.08}}, "r²SCAN+rVV10_sites": [{"what": "Gd", "depth_under_the_top_layer_A": -0.26, "coordination": 6.2, "bond_A": 2.305, "bader_charge_e": 2.1}, {"what": "Gd", "depth_under_the_top_layer_A": -0.44, "distances_to_those_before_A": [3.61], "coordination": 5.8, "bond_A": 2.274, "bader_charge_e": 2.12}, {"what": "O vacancy", "depth_under_the_top_layer_A": -1.96, "distances_to_those_before_A": [3.76, 3.82]}]}, "in the second layer": {"search": "PET-MAD relaxed 1838 starts, of which 0 left the phase, and r²SCAN+rVV10 relaxed 3. Of PET-MAD's starts, 2 came from the forms that like dopants or hosts take. The others ended +0.04 and +0.04 eV from this one.", "r²SCAN+rVV10_change_in_the_bonds_far_from_them_A": 0.06, "that_change_in_each_layer_from_the_top_A": [0.49, 0.48, 0.2, 0.1, 0.05, 0.04], "solution_energy_eV_per_Gd": {"r²SCAN+rVV10": 0.476, "r²SCAN": 0.5, "PBEsol": 0.411, "LDA": 0.324, "one-shot HSE06": 0.476, "methods_agree_on_the_sign": "yes"}, "change_from_the_undoped_film_in_the_top's_vacuum_over_the_bottom's_eV": {"r²SCAN+rVV10": -0.43, "r²SCAN": -0.43, "PBEsol": -0.43, "LDA": -0.44}, "the_film's_own_edges_eV": {"r²SCAN+rVV10": {"top": {"ionisation_energy": 6.15, "electron_affinity": 1.81}, "bottom": {"ionisation_energy": 6.54, "electron_affinity": 2.2}, "gap": 4.34}, "one-shot HSE06": {"top": {"ionisation_energy": 6.88, "electron_affinity": 1.36}, "bottom": {"ionisation_energy": 7.27, "electron_affinity": 1.75}, "gap": 5.52}}, "r²SCAN+rVV10_sites": [{"what": "Gd", "depth_under_the_top_layer_A": 3.08, "coordination": 7.3, "bond_A": 2.341, "bader_charge_e": 2.12}, {"what": "Gd", "depth_under_the_top_layer_A": 2.75, "distances_to_those_before_A": [3.69], "coordination": 6.7, "bond_A": 2.314, "bader_charge_e": 2.11}, {"what": "O vacancy", "depth_under_the_top_layer_A": 1.28, "distances_to_those_before_A": [3.7, 3.47]}]}, "in the middle": {"search": "PET-MAD relaxed 856 starts, of which 3 left the phase, and r²SCAN+rVV10 relaxed 5. Of PET-MAD's starts, 6 came from the forms that like dopants or hosts take. The others ended +0.01, +0.10, +0.10 and +0.10 eV from this one.", "r²SCAN+rVV10_change_in_the_bonds_far_from_them_A": 0.05, "that_change_in_each_layer_from_the_top_A": [0.01, 0.02, 0.07, 0.5, 0.23, 0.12], "solution_energy_eV_per_Gd": {"r²SCAN+rVV10": 0.728, "r²SCAN": 0.753, "PBEsol": 0.667, "LDA": 0.6, "one-shot HSE06": 0.729, "methods_agree_on_the_sign": "yes"}, "change_from_the_undoped_film_in_the_top's_vacuum_over_the_bottom's_eV": {"r²SCAN+rVV10": 0.46, "r²SCAN": 0.46, "PBEsol": 0.41, "LDA": 0.42}, "the_film's_own_edges_eV": {"r²SCAN+rVV10": {"top": {"ionisation_energy": 6.63, "electron_affinity": 2.78}, "bottom": {"ionisation_energy": 6.13, "electron_affinity": 2.27}, "gap": 3.86}, "one-shot HSE06": {"top": {"ionisation_energy": 7.38, "electron_affinity": 2.37}, "bottom": {"ionisation_energy": 6.87, "electron_affinity": 1.87}, "gap": 5.0}}, "r²SCAN+rVV10_sites": [{"what": "Gd", "depth_under_the_top_layer_A": 9.44, "coordination": 6.2, "bond_A": 2.274, "bader_charge_e": 2.11}, {"what": "Gd", "depth_under_the_top_layer_A": 9.25, "distances_to_those_before_A": [3.59], "coordination": 6.8, "bond_A": 2.309, "bader_charge_e": 2.11}, {"what": "O vacancy", "depth_under_the_top_layer_A": 9.72, "distances_to_those_before_A": [1.91, 3.69]}]}}, "r²SCAN+rVV10_structure_with_the_dopants_in_the_top_layer": {"cell_A": [[6.726, 0.0, 0.0], [3.239, 6.537, 0.0], [0.0, 0.0, 35.6]], "fractional_positions": {"H": "0.6161 0.4580 0.8028; 0.6595 0.6052 0.7759; 0.5100 0.9450 0.7716; 0.0386 0.2527 0.7657; 0.9929 0.5329 0.2194; 0.4857 0.1782 0.2037; 0.7403 0.0290 0.2032; 0.1830 0.1133 0.1972", "O": "0.7238 0.4596 0.7852; 0.5189 0.8336 0.7561; 0.1041 0.1931 0.7418; 0.3301 0.5089 0.7399; 0.8321 0.9861 0.7390; 0.8170 0.5445 0.7131; 0.4731 0.1791 0.6932; 0.0427 0.7103 0.6854; 0.4130 0.8297 0.6792; 0.7983 0.2274 0.6607; 0.1453 0.3614 0.6482; 0.7050 0.8856 0.6418; 0.3921 0.5294 0.6314; 0.1163 0.9032 0.6163; 0.7916 0.5548 0.6056; 0.3543 0.0783 0.6007; 0.7082 0.2014 0.5892; 0.0996 0.5916 0.5699; 0.4542 0.7241 0.5603; 0.0087 0.2497 0.5540; 0.6985 0.8948 0.5426; 0.4204 0.2681 0.5285; 0.0985 0.9185 0.5172; 0.6606 0.4422 0.5114; 0.0132 0.5666 0.5004; 0.4027 0.9614 0.4824; 0.7590 0.0909 0.4718; 0.3157 0.6149 0.4654; 0.0027 0.2603 0.4532; 0.7252 0.6350 0.4400; 0.4040 0.2850 0.4282; 0.9657 0.8085 0.4232; 0.3206 0.9294 0.4126; 0.7051 0.3325 0.3929; 0.0631 0.4585 0.3831; 0.6190 0.9820 0.3772; 0.3081 0.6261 0.3636; 0.0302 0.0022 0.3533; 0.7068 0.6534 0.3395; 0.2678 0.1768 0.3344; 0.6337 0.2838 0.3230; 0.0056 0.7032 0.3050; 0.3657 0.8321 0.2960; 0.9215 0.3561 0.2878; 0.6045 0.9933 0.2711; 0.3313 0.3751 0.2664; 0.0189 0.0116 0.2527; 0.5625 0.5521 0.2482; 0.9403 0.6630 0.2324; 0.2484 0.1801 0.2126; 0.6385 0.1728 0.2054", "Gd": "0.2004 0.8439 0.7267; 0.6908 0.3117 0.7218", "Zr": "0.1559 0.4099 0.7065; 0.6986 0.8509 0.7026; 0.0321 0.6702 0.6251; 0.9875 0.2170 0.6151; 0.3387 0.0324 0.5386; 0.2994 0.5813 0.5257; 0.6447 0.3983 0.4490; 0.6024 0.9479 0.4378; 0.9481 0.7655 0.3615; 0.9085 0.3138 0.3484; 0.2439 0.1371 0.2709; 0.2108 0.6879 0.2632", "Hf": "0.5132 0.2183 0.6340; 0.4676 0.7707 0.6226; 0.8134 0.5840 0.5452; 0.7732 0.1345 0.5331; 0.1192 0.9504 0.4571; 0.0786 0.5002 0.4446; 0.4248 0.3170 0.3677; 0.3813 0.8701 0.3566; 0.7181 0.6889 0.2798; 0.6866 0.2410 0.2662"}}, "run_times": ["a crystal's r²SCAN+rVV10 relaxation in VASP, with steps from PET-MAD, 2 runs (12 atoms): 255 to 473 s each on 16 vCPUs (AMD EPYC).", "a search of the faces with the learned potential PET-MAD, 4 runs (72 to 84 atoms): 281 to 829 s each on 16 vCPUs (AMD EPYC, Intel Xeon).", "a film's r²SCAN+rVV10 relaxation in VASP, with steps from PET-MAD, 19 runs (72 to 84 atoms): 650 to 2,373 s each on 16 vCPUs (AMD EPYC, Intel Xeon).", "a search of the dopants' sites with the learned potential PET-MAD, 16 runs (83 atoms): 314 to 1,928 s each on 32 vCPUs (AMD EPYC, Intel Xeon).", "a search of the dopants' sites with the learned potential PET-MAD, 3 runs (83 atoms): 78 to 162 s each on 8 vCPUs (AMD EPYC).", "a film's single points in VASP, in r²SCAN+rVV10, r²SCAN, PBEsol and the LDA, with Bader's charges by critic2, 4 runs (83 to 84 atoms): 1,767 to 2,181 s each on 16 vCPUs (AMD EPYC, Intel Xeon).", "a film's one-shot HSE06 single point in VASP, after one in r²SCAN+rVV10, 4 runs (83 to 84 atoms): 1,304 to 1,919 s each on 32 vCPUs (AMD EPYC, Intel Xeon).", "a crystal's single points in VASP, in r²SCAN+rVV10, r²SCAN, PBEsol and the LDA, with Bader's charges by critic2 (12 atoms): 233 s on 8 vCPUs (AMD EPYC).", "a crystal's one-shot HSE06 single point in VASP, after one in r²SCAN+rVV10, 2 runs (12 atoms): 135 to 269 s each on 8 vCPUs (AMD EPYC).", "a crystal's r²SCAN+rVV10 relaxation in VASP, with steps from PET-MAD (40 atoms): 1,020 s on 32 vCPUs (Intel Xeon).", "a crystal's single points in VASP, in r²SCAN+rVV10, r²SCAN, PBEsol and the LDA, with Bader's charges by critic2 (40 atoms): 700 s on 32 vCPUs (AMD EPYC).", "a crystal's one-shot HSE06 single point in VASP, after one in r²SCAN+rVV10 (40 atoms): 790 s on 16 vCPUs (AMD EPYC).", "a crystal's single points in VASP, in r²SCAN+rVV10, r²SCAN, PBEsol and the LDA, with Bader's charges by critic2 (12 atoms): 176 s on 16 vCPUs (AMD EPYC)."]}